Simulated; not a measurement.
{"formula": "AgNiP4O12", "space_group": "C2/c", "property": "altermagnetism and spin splitting", "method": {"name": "r²SCAN+U (U = 2.4 eV on Ni)", "program": "dft", "known_error": "Its classing of a given order agreed with a second analysis for all 137 antiferromagnets in our tests, so it is as sure as the calculated order and structure."}, "notes": ["The remaining notes are on the crystal's structure and ground state.", "r²SCAN+U can choose the wrong magnetic order, or give one to a crystal that really has none."], "caution": "The crystal's structure or ground state is in some doubt; see the notes after the results.", "values": {"is_altermagnet": false, "largest_spin_moment_within_a_sphere_μB": 1.74, "best_other_order_less_best_altermagnet_meV_per_magnetic_atom": -2.0}, "structure": {"cell": {"a": 12.395, "b": 8.358, "c": 9.7, "beta": 117.08}, "sites": [["Ag", "4e", 0, 0.5483, 0.25], ["Ni", "4c", 0.25, 0.25, 0], ["P", "8f", 0.0085, 0.2337, 0.4752], ["P", "8f", 0.1842, -0.0069, 0.7001], ["O", "8f", 0.0568, 0.3744, 0.4284], ["O", "8f", 0.0571, 0.2601, 0.9271], ["O", "8f", 0.0786, 0.1338, 0.1736], ["O", "8f", 0.1192, 0.1155, 0.559], ["O", "8f", 0.2214, 0.4084, 0.8276], ["O", "8f", 0.2195, 0.0707, 0.8503]], "relaxed_in": "r²SCAN+U (U = 2.4 eV on Ni)", "starting_structure": "a guess, made by putting other elements into another crystal's structure, and relaxing or resizing it with learned potentials"}, "ground_state": {"method": "r²SCAN+U", "program": "dft", "energy_above_hull_meV_per_atom": 3, "magnetic_order": "antiferromagnetic"}, "notes_on_the_results": {"notes": ["In the calculated order, spins are parallel out to 3.39 Å, and opposed in all of the Ag–Ag pairs at 4.92 Å and in all of the Ag–Ni pairs at 5.34 Å. The real crystal's pattern can be another.", "It isn't an altermagnet, since a translation takes one spin's atoms to the other's, which makes the two spins' bands the same at every k-point. Of the orders that were searched, the best altermagnet lies 2 meV per Ag or Ni atom higher. That compares the best order of each sort on the structure and k-points of the search's rougher runs, and so leaves out what each gains by relaxing.", "The remaining notes are on the crystal's structure and ground state.", "The crystal has moments on Ag, which has no U, and in our tests on such compounds the gap in r²SCAN+U was typically a third of HSE06's."]}}